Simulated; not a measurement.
{"formula": "Sc2GeTe4", "space_group": "C2/m", "property": "point defect", "of": {"defect": "Ge vacancy"}, "method": {"name": "HSE06 supercell at one k-point, with the atoms held where r²SCAN+rVV10 left them after a search in PBEsol, and corrected for its size", "program": "VASP 6.6.1, with our DFT code for the band gap and the permittivities, and pydefect 0.10.1 for the correction"}, "notes": ["Charges from +2 to −2 were calculated, in a supercell of 56 atoms whose images lie 11.0 Å apart. There, at one mean-value k-point, away from Γ, VASP relaxed 20 defect structures with PBEsol, and then, with r²SCAN+rVV10, the best at each charge that the defect held. A relaxation stops, often at its first step in the second functional, once it is predicted to gain under 4 meV more in the first or 8 meV in the second, and that gain is counted. One that runs out of steps may have up to 50 meV left. The size correction (after Kumagai and Oba) uses a static permittivity of 24 to 72 by axis.", "At a charge of 0 or above, the vacancy's holes can bond the anions around it in many ways. So further starting structures brought those anions together, or moved one towards the empty site. The most promising new structures, if any, were also relaxed in r²SCAN+rVV10, and count where it finds them clearly lower. A still lower one isn't ruled out.", "A shallow level's depth isn't the hybrid's own, since the model takes its mass and permittivity from the study in r²SCAN.", "The remaining notes are on the crystal's structure and ground state.", "With spin–orbit coupling a gap in r²SCAN+rVV10 is usually too narrow, so it needn't be nearer the real one than the gap without."], "caution": "Some of these results are doubtful; see the notes after them.", "values": {"host_band_gap_eV": 0.8, "stable_charges": [0, -1, -2], "transition_levels": [{"charges": "0/-1", "above_valence_band_eV": 0.0, "below_conduction_band_eV": 0.8, "kind": "shallow acceptor"}, {"charges": "-1/-2", "above_valence_band_eV": 0.02, "below_conduction_band_eV": 0.78, "kind": "shallow acceptor"}]}, "structure": {"cell": {"a": 15.418, "b": 4.139, "c": 7.21, "beta": 116.27}, "sites": [["Sc", "4i", 0.2596, 0, 0.2782], ["Ge", "2a", 0, 0, 0], ["Te", "4i", 0.1211, 0, 0.4554], ["Te", "4i", 0.3653, 0, 0.0242]], "relaxed_in": "r²SCAN+rVV10", "starting_structure": "a calculated one from the Alexandria database"}, "ground_state": {"method": "r²SCAN+rVV10", "program": "our DFT code", "energy_above_hull_meV_per_atom": 52, "magnetic_order": "none"}, "notes_on_the_results": {"notes": ["VASP then ran HSE06 on two of the defect's structures and on the perfect cell, with the atoms held. Those are the states that were stable in r²SCAN or might become so, and the hybrid hasn't tested any other charge. The valence-band top is the perfect cell's highest level, moved by r²SCAN's step from its k-point to the true top, and the gap of 0.8 eV is HSE06's by our DFT code. These values leave out spin–orbit coupling, which narrows the ground state's gap by 0.12 eV.", "As the Fermi level rises through the gap, the defect's charge goes from 0 to −1, then −2. (0/−1) is shallow: no deeper state of its hole was found, and a hydrogen-like model with a calculated band mass of 0.59 free-electron masses binds it by under 0.01 eV. (−1/−2) is shallow: no deeper state of its hole was found, and a hydrogen-like model with a calculated band mass of 0.59 free-electron masses binds it by roughly 0.016 eV. No positive state was found to be stable in the gap.", "Counting from the valence-band top, the study from r²SCAN+rVV10's energies, in the same gap, has (0/−1) shallow, under 0.01 eV from the valence-band top by a hydrogen-like model; (−1/−2) shallow, about 0.016 eV from the valence-band top by a hydrogen-like model.", "At a charge of −2, its 6 nearest Te (at first 2.99 Å away) move by under 0.05 Å on average, and its 2 nearest Sc (at first 3.60 Å away) move about 0.15 Å inwards.", "In HSE06 some of the charge is in a band at a charge of −1, so that state is left out.", "These further numbers aren't settled. A state at a charge of −1 isn't counted, since some of the charge is in a band. If it is counted, then by HSE06's own states, at −1 and −2, (−1/−2) lies 0.01 eV above the valence-band top. The energy of so spread a hole depends on the cell. At its one k-point, the perfect crystal's highest filled level lies 0.21 eV below the valence-band top, and the hole gains up to 0.08 eV by exchange with itself.", "The remaining notes are on the crystal's structure and ground state.", "In r²SCAN+rVV10, a gap as narrow as this crystal's is often half the real one, or less."], "on_the_method": {"known_error": "This sort of defect wasn't checked systematically, but donors' levels deeper than 0.1 eV were 0.3 eV from measured ones on average, and anion vacancies' 0.5 eV."}}, "run_times": {"this_property": ["Our DFT code, r²SCAN single point, 2 runs (7 atoms): 8 s (48 k-points) and 14 s (200 k-points) on 4 vCPUs.", "Our DFT code, r²SCAN single point with band energies, 3 runs (7 atoms, 135 k-points): from 15 s (bands at 205 k-points) to 39 s (bands at 52 k-points) on 4 vCPUs, summing to 74 s.", "Our DFT code, HSE06 single point with band energies (7 atoms, 80 k-points, bands at 5 k-points): 1.9 min on 16 vCPUs (AMD EPYC).", "Our DFT code, r²SCAN single point with band energies (7 atoms, 108 k-points, bands at 4 k-points): 11 s on 4 vCPUs (AMD EPYC).", "Our DFT code, r²SCAN DFPT Γ-point phonons, permittivity and Born charges with their ground state (7 atoms, 135 k-points, 525-point k-mesh for the density and further k-points of its own for the field's response): 1.7 min on 16 vCPUs (Intel Xeon).", "pydefect, finite-size charge corrections, 16 runs: 2 to 4 s each on 4 vCPUs, summing to 37 s.", "Its runs, timed or not, include those on the perfect crystal, and the semilocal search for the defect's structures."]}}